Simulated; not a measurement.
{"reaction": "[WO₂(H₃SiO₄)(OH)(H₂O)₂] + H₄SiO₄ ⇌ [WO₂(H₃SiO₄)₂(H₂O)₂] + H₂O", "what": "Exchange of hydroxide, oxide or water for H₄SiO₄, to give W(VI) with 2 × silicate, at a net charge of 0", "ligand": {"name": "silicate", "as_a_neutral_molecule": "H₄SiO₄", "SMILES_without_its_movable_protons,_and_with_its_donors_numbered": "[O-:1][Si]([O-:2])([O-:3])[O-:4]"}, "about": "An equilibrium in water at 25 °C and infinite dilution, of the sort that decides what wet etches, cleans and polishes dissolve and keep in solution. A complex here has one central atom, and is given in its lowest form found, with whatever number of bound waters that has. Ions and ligands are crossed to fill series, so many of these species would really precipitate, polymerise or react further, or form too slowly to be seen, and none of that is considered.", "series": ["Exchange of hydroxide, oxide or water for H₄SiO₄, to give M(VI) with 2 × silicate, at a net charge of 0", "Exchange of hydroxide, oxide or water for L, with a charge of 0, to give W(VI) with 2 × L, at a net charge of 0", "Exchange of hydroxide, oxide or water for H₄SiO₄, to give W(VI) with n × silicate, at a net charge of 0", "Exchange of hydroxide, oxide or water for H₄SiO₄, to give W(VI) with 2 × silicate, at a net charge of q"], "method": {"solvent": "There are two models of the water, both inside a continuum. The fuller one gives each solute 12 explicit outer waters, beyond any that are bound to its centre. The other has no outer waters. The continuum has no hydrogen bonds, and hydrates small or highly charged ions too weakly, so without outer waters a reaction that neutralises charge is often too favourable by many powers of ten.", "structures": "The learned potential OrbMol-v2, with a cheap continuum and corrections from DFT, searched the number of bound waters, the donors, the protons' places, the shape and the conformation. The lowest forms were then relaxed in B3LYP-D4 by PySCF, in C-PCM water with SMD's radii, with def2-SVP on H to F, def2-TZVP on heavier atoms (less the main groups' f functions), and diffuse functions on N, chalcogens and halogens. They were ranked by their free energy in ωB97M-V, the main method, less 8 kJ/mol for each bound water, which is our estimate of its gain from outer waters. The lowest was given outer waters, as were any close second and any likely form with one or two more bound waters, which may last only among outer ones. The lowest of those was then taken, by that method and the potential's vibrations, or by DFT's own where those were in doubt. It's used in every method. The model with no outer waters uses the form from which that cluster was begun, which needn't be its own lowest. Except under its clusters, a species is described below as it is with no outer waters.", "outer_waters": "The learned potential searched about 250 arrangements of the outer waters on that form, and B3LYP-D4 relaxed the whole of the likeliest cluster in which the solute keeps its protons and ligands. Its vibrations are from one-sided differences of DFT's forces, less the potential's estimate of their anharmonic error. A solute X has the chemical potential of X(H₂O)₁₂, less that of (H₂O)₁₂ at a twelfth of the liquid's concentration. One minimum so stands for the liquid's many arrangements. Bound waters may come off as it relaxes, which leaves more than 12 outer ones, and those further ones are subtracted at water's own chemical potential. The solute's conformation isn't searched again among the waters, so it may keep an inner hydrogen bond that they would really open. A free ligand, or an ion with only water's ligands, usually has the mean of two or three independent searches. Any CCSD(T) value with outer waters is ωB97M-V's, plus what CCSD(T) changes in the reaction without them, in which each proton is for this counted as H₃O⁺ less H₂O. There is none if a species has another form among the waters.", "free_energies": "All methods share the terms for nuclear motion: a rigid rotor with B3LYP-D4's unscaled harmonic vibrations, from differences of its forces, with Grimme's free-rotor entropy for modes under about 100 cm⁻¹. Small imaginary wavenumbers, which waters' nearly free turns often give, count as real. The terms include the spin's multiplicity and the symmetry number, which for a complex and its clusters is that of its donors on the nearest ideal polyhedron, halved if it's chiral and its ligand isn't. A linear complex has the whole molecule's, if that is larger. Other forms, conformers and orbital degeneracy aren't counted. Solutes are at 1 mol/L, and water is the pure liquid.", "stand_ins": "So it searched again, with a closed-shell element standing in for the centre, for the outer waters of [WO₂(H₃SiO₄)(OH)(H₂O)₂], and for the outer waters of [WO₂(H₃SiO₄)₂(H₂O)₂]. DFT relaxed both results with the real element, and the second was taken if it was clearly lower or a new form.", "energies": "Final energies are single points by PySCF, in the def2-TZVPD basis with density fitting, in SMD's continuum of water at 25 °C, with SMD18's radii for Br and I and at least 2 Å for each metal. Elements past Kr have def2's scalar-relativistic core potentials, and there is no other relativity, no spin–orbit coupling and no counterpoise correction. The second continuum is C-PCM, with 1.2 times the van der Waals radii (1.32 Å for H, and at least 2.4 Å for metals) and no surface tensions. The values in a vacuum are on the same structures. There most ions with two or more negative charges don't bind their last electrons, which only the basis holds in.", "water": "With outer waters, a water molecule's chemical potential is the step from (H₂O)₁₂ to (H₂O)₁₃, by the means of about 16 searches of each. Without them, it's that of one molecule in the continuum, at 55.34 mol/L.", "properties": "Charges, spins and Wiberg's bond orders are of ωB97M-V's orbitals in SMD, in intrinsic atomic orbitals that are built on the free atoms' Hartree–Fock orbitals. The frontier levels are that calculation's too, where the lowest empty one is often a diffuse state, and the dipole is about the centre of mass.", "tests": "Of 464 species that were searched again with twice the starts, 13 came out over 14 kJ/mol lower with outer waters, which is 2.5 powers of ten in a constant, and 13 as much higher. The largest fall was 25 kJ/mol. Of 925 searches of outer waters on ions that had several, 1 ended over 25 kJ/mol above their middle one, or the lower of two. Such a stray is left out, but wouldn't be noticed in a complex with a ligand, which nearly always has only one. In 189 reactions with no outer waters, ωB97M-V/def2-QZVPPD was 2.9 kJ/mol from the main method on average (4.2% of their free energies' mean size). In 189 reactions with no outer waters, ωB97M-V by Psi4 was 0.9 kJ/mol from the main method on average (1.3% of their free energies' mean size).", "runs": "The runs below include those on rival forms, whose warnings needn't apply to the forms that are used."}, "results": [{"model": "with 12 outer waters", "equation": "[WO₂(H₃SiO₄)(OH)(H₂O)₂] + H₄SiO₄ ⇌ [WO₂(H₃SiO₄)₂(H₂O)₂] + H₂O", "known_error": "We found too few measured constants of this sort to check it. As a rough guide, this is the check of our binding constants. Against 553 binding constants that were measured, or follow from measured constants, ωB97M-V's values with 12 outer waters were 2.5 powers of ten off on average (50% of their mean size), with a mean error of +1.8.", "scatter": "Independent searches of one solute's outer waters scatter by about 6 kJ/mol, which here is a standard deviation of about 1.5 in the value.", "log₁₀ K of exchange": {"ωB97M-V": 0.9, "PBE0-D3(BJ)": -0.1, "r²SCAN-D4": -1.1}, "agreement": "The 3 methods differ in sign, and span 2.0. They share the structures and the model of the water, whose errors aren't in that spread."}, {"model": "with no outer waters", "equation": "[WO₂(H₃SiO₄)(OH)(H₂O)₂] + H₄SiO₄ ⇌ [WO₂(H₃SiO₄)₂(H₂O)₂] + H₂O", "known_error": "We found too few measured constants of this sort to check it. As a rough guide, this is the check of our binding constants. Against 553 binding constants that were measured, or follow from measured constants, ωB97M-V's values with no outer waters were 9.3 powers of ten off on average (185% of their mean size), with a mean error of +9.3.", "log₁₀ K of exchange": {"ωB97M-V": 0.3, "PBE0-D3(BJ)": 0.6, "r²SCAN-D4": 0.2, "LC-ωPBE-D3(BJ)": 0.7}, "agreement": "The 4 methods agree in sign, and span 0.5. They share the structures and the model of the water, whose errors aren't in that spread.", "in_another_continuum": {"ωB97M-V in C-PCM": 2.6}}], "free_energy's_parts_kJ_per_mol": {"ωB97M-V energy in a vacuum": -47.3, "ωB97M-V SMD solvation": 21.1, "B3LYP-D4 nuclear motion, with spin and symmetry": 24.3, "total with no outer waters": -1.8, "ωB97M-V change to the model with outer waters": -3.0, "total with 12 outer waters": -4.9}, "species": [{"species": "[WO₂(H₃SiO₄)(OH)(H₂O)₂]", "spin": "singlet", "coordination_number": 6, "shape": "distorted octahedral", "opposite_each_other": ["H₂O and O", "H₂O and O", "O of H₃SiO₄ and OH"], "bonds_to_the_centre": [{"donor": "O of H₃SiO₄", "B3LYP-D4_lengths_Å": [1.948], "ωB97M-V_bond_orders": [0.68]}, {"donor": "O", "B3LYP-D4_lengths_Å": [1.732, 1.738], "ωB97M-V_bond_orders": [1.68, 1.64]}, {"donor": "OH", "B3LYP-D4_lengths_Å": [1.933], "ωB97M-V_bond_orders": [0.78]}, {"donor": "H₂O", "B3LYP-D4_lengths_Å": [2.311, 2.404], "ωB97M-V_bond_orders": [0.23, 0.18]}], "ωB97M-V_charges_e": {"W": 2.06, "H₃SiO₄": -0.46, "O, on average": -0.72, "OH": -0.42, "H₂O, on average": 0.13}, "the_ligands'_movable_protons_are_on": {"O": 3}, "most_positive_proton": {"on": "O", "ωB97M-V_charge_e": 0.438, "B3LYP-D4_bond_length_Å": 0.971}, "ωB97M-V_levels_eV": {"highest filled": -10.779, "lowest empty": 0.516}, "ωB97M-V_dipole_D": 18.07, "ωB97M-V_SMD_solvation_energy_kJ_per_mol": -221.4, "B3LYP-D4_zero_point_energy_kJ_per_mol": 306.7, "symmetry_number": 1, "searched": {"relaxations by the learned potential": 660, "constitutions ranked by DFT": 49, "forms that DFT began to relax": 15}, "other_forms": [{"form": "[WO(H₃SiO₄)(OH)₃(H₂O)]", "spin": "singlet", "shape": "octahedral", "donors": {"O of H₃SiO₄": 1, "OH": 3, "O": 1, "H₂O": 1}, "the_ligands'_movable_protons_are_on": {"O": 3}, "free_energy_above_it_with_no_outer_waters_kJ_per_mol": {"ωB97M-V": 14.0, "PBE0-D3(BJ)": 12.8, "r²SCAN-D4": 9.6, "LC-ωPBE-D3(BJ)": 11.9}}, {"form": "[WO₂(H₃SiO₄)(OH)(H₂O)]", "spin": "singlet", "shape": "trigonal bipyramidal", "donors": {"O of H₃SiO₄": 1, "O": 2, "OH": 1, "H₂O": 1}, "the_ligands'_movable_protons_are_on": {"O": 3}, "free_energy_above_it_with_no_outer_waters_kJ_per_mol": {"ωB97M-V": 13.2, "PBE0-D3(BJ)": 8.5, "r²SCAN-D4": 15.3, "LC-ωPBE-D3(BJ)": 11.1}}], "forms_compared_with_outer_waters": {"about": "Each is from its own search, and as DFT left it. Their free energies are by ωB97M-V and the learned potential's vibrations, and are unsure by about 10 kJ/mol. ", "forms": [{"form": "[WO₂(H₃SiO₄)(OH)(H₂O)₂]", "spin": "singlet", "shape": "octahedral", "donors": {"O of H₃SiO₄": 1, "O": 2, "OH": 1, "H₂O": 2}, "the_ligands'_movable_protons_are_on": {"O": 3}, "free_energy_kJ_per_mol": 0}, {"form": "[WO(H₃SiO₄)(OH)₃(H₂O)]", "spin": "singlet", "shape": "octahedral", "donors": {"O of H₃SiO₄": 1, "OH": 3, "O": 1, "H₂O": 1}, "the_ligands'_movable_protons_are_on": {"O": 3}, "free_energy_kJ_per_mol": 5}]}, "its_clusters_with_outer_waters": [{"hydrogen_bonds_given_to_the_outer_waters": 7, "hydrogen_bonds_taken_from_them": 6, "ωB97M-V_charge_on_them_e": 0.27, "B3LYP-D4_bonds_to_the_centre_Å": {"O of H₃SiO₄": [1.933], "O": [1.743, 1.746], "OH": [1.951], "H₂O": [2.274, 2.316]}, "ωB97M-V_chemical_potential_less_that_with_no_outer_waters_kJ_per_mol": -3.1}]}, {"species": "H₄SiO₄", "spin": "singlet", "the_ligands'_movable_protons_are_on": {"O": 4}, "most_positive_proton": {"on": "O", "ωB97M-V_charge_e": 0.428, "B3LYP-D4_bond_length_Å": 0.969}, "ωB97M-V_most_negative_donor's_charge_e": -0.92, "ωB97M-V_levels_eV": {"highest filled": -11.719, "lowest empty": 0.585}, "ωB97M-V_dipole_D": 0.04, "ωB97M-V_SMD_solvation_energy_kJ_per_mol": -61.8, "B3LYP-D4_zero_point_energy_kJ_per_mol": 146.7, "symmetry_number": 2, "searched": {"relaxations by the learned potential": 176, "constitutions ranked by DFT": 1, "forms that DFT began to relax": 5}, "its_clusters_with_outer_waters": [{"hydrogen_bonds_given_to_the_outer_waters": 4, "hydrogen_bonds_taken_from_them": 5, "ωB97M-V_charge_on_them_e": 0.13, "ωB97M-V_chemical_potential_less_that_with_no_outer_waters_kJ_per_mol": 3.9}, {"hydrogen_bonds_given_to_the_outer_waters": 4, "hydrogen_bonds_taken_from_them": 5, "ωB97M-V_charge_on_them_e": 0.13, "ωB97M-V_chemical_potential_less_that_with_no_outer_waters_kJ_per_mol": 3.7}, {"hydrogen_bonds_given_to_the_outer_waters": 4, "hydrogen_bonds_taken_from_them": 5, "ωB97M-V_charge_on_them_e": 0.12, "ωB97M-V_chemical_potential_less_that_with_no_outer_waters_kJ_per_mol": 6.5}]}, {"species": "[WO₂(H₃SiO₄)₂(H₂O)₂]", "spin": "singlet", "coordination_number": 6, "shape": "distorted octahedral", "opposite_each_other": ["H₂O and O", "H₂O and O"], "bonds_to_the_centre": [{"donor": "O of H₃SiO₄", "B3LYP-D4_lengths_Å": [1.937, 1.937], "ωB97M-V_bond_orders": [0.7, 0.7]}, {"donor": "O", "B3LYP-D4_lengths_Å": [1.733, 1.733], "ωB97M-V_bond_orders": [1.67, 1.67]}, {"donor": "H₂O", "B3LYP-D4_lengths_Å": [2.335, 2.34], "ωB97M-V_bond_orders": [0.21, 0.21]}], "ωB97M-V_charges_e": {"W": 2.06, "H₃SiO₄, on average": -0.39, "O, on average": -0.71, "H₂O, on average": 0.07}, "the_ligands'_movable_protons_are_on": {"O": 6}, "most_positive_proton": {"on": "O", "ωB97M-V_charge_e": 0.434, "B3LYP-D4_bond_length_Å": 0.969}, "ωB97M-V_levels_eV": {"highest filled": -10.719, "lowest empty": 0.455}, "ωB97M-V_dipole_D": 23.39, "ωB97M-V_SMD_solvation_energy_kJ_per_mol": -231.3, "B3LYP-D4_zero_point_energy_kJ_per_mol": 396.7, "symmetry_number": 2, "searched": {"relaxations by the learned potential": 308, "constitutions ranked by DFT": 26, "forms that DFT began to relax": 9}, "other_forms": [{"form": "[WO(H₃SiO₄)₂(OH)₂(H₂O)]", "spin": "singlet", "shape": "octahedral", "donors": {"O of H₃SiO₄": 2, "OH": 2, "H₂O": 1, "O": 1}, "the_ligands'_movable_protons_are_on": {"O": 6}, "free_energy_above_it_with_no_outer_waters_kJ_per_mol": {"ωB97M-V": 3.7, "PBE0-D3(BJ)": 0.1, "r²SCAN-D4": -2.2, "LC-ωPBE-D3(BJ)": -0.1}}], "B3LYP-D4_harmonic_wavenumbers_cm⁻¹": "4 42 65 68 79 100 116 142 144 151 163 176 184 196 210 212 219 226 229 238 263 275 304 307 320 331 337 340 362 388 389 407 410 487 492 494 514 544 575 754 764 768 773 775 778 816 845 882 889 891 893 896 932 941 943 993 1065 1565 1573 3529 3535 3598 3601 3800 3800 3803 3803 3809 3809", "B3LYP-D4_atoms_Å": "W 0.000 0.000 0.000; O -1.373 -1.367 0.026; Si -2.550 -2.088 0.855; O -3.173 -3.256 -0.092; O -3.635 -0.908 1.223; O -1.859 -2.678 2.226; O 0.941 1.429 0.908; Si 1.121 2.286 2.259; O 2.294 3.385 1.997; O 1.505 1.207 3.440; O -0.343 2.971 2.566; O -0.439 0.827 -1.459; O 1.352 -0.962 -0.501; O 0.252 -0.890 2.144; O -1.756 1.121 1.066; H -3.868 -3.843 0.243; H -4.366 -1.067 1.840; H -2.400 -2.982 2.971; H 2.553 4.003 2.696; H 1.520 1.467 4.374; H -0.530 3.403 3.413; H 0.621 -0.346 2.872; H -0.409 -1.517 2.505; H -2.562 0.629 1.327; H -1.557 1.799 1.746", "forms_compared_with_outer_waters": {"about": "Each is from its own search, and as DFT left it. Their free energies are by ωB97M-V and the learned potential's vibrations, and are unsure by about 10 kJ/mol. ", "forms": [{"form": "[WO₂(H₃SiO₄)₂(H₂O)₂]", "spin": "singlet", "shape": "octahedral", "donors": {"O of H₃SiO₄": 2, "O": 2, "H₂O": 2}, "the_ligands'_movable_protons_are_on": {"O": 6}, "free_energy_kJ_per_mol": 0}, {"form": "[WO(H₃SiO₄)₂(OH)₂(H₂O)]", "spin": "singlet", "shape": "octahedral", "donors": {"O of H₃SiO₄": 2, "OH": 2, "H₂O": 1, "O": 1}, "the_ligands'_movable_protons_are_on": {"O": 6}, "free_energy_kJ_per_mol": 32}]}, "its_clusters_with_outer_waters": [{"hydrogen_bonds_given_to_the_outer_waters": 5, "hydrogen_bonds_taken_from_them": 7, "ωB97M-V_charge_on_them_e": 0.17, "B3LYP-D4_bonds_to_the_centre_Å": {"O of H₃SiO₄": [1.925, 1.931], "O": [1.739, 1.746], "H₂O": [2.301, 2.324]}, "ωB97M-V_chemical_potential_less_that_with_no_outer_waters_kJ_per_mol": -10.4}], "the_first_cluster's_B3LYP-D4_atoms_Å": "W 0.000 0.000 0.000; O -1.459 -1.263 0.066; Si -2.534 -1.896 1.110; O -3.569 -2.838 0.285; O -3.323 -0.656 1.840; O -1.654 -2.741 2.220; O 0.973 1.462 0.790; Si 1.128 2.456 2.063; O 2.423 3.424 1.927; O 1.229 1.537 3.441; O -0.264 3.297 2.130; O -0.234 0.637 -1.601; O 1.322 -1.122 -0.212; O -0.076 -0.504 2.244; O -1.747 1.331 0.759; H -4.222 -3.294 0.879; H -3.259 -0.536 2.829; H -2.129 -3.030 3.043; H 3.312 2.950 1.868; H 2.083 1.430 3.888; H -0.408 3.950 2.885; H 0.497 -0.050 2.894; H -0.374 -1.367 2.588; H -2.436 0.818 1.243; H -1.501 2.100 1.316; O -3.272 -3.125 4.326; H -3.069 -3.644 5.119; H -3.247 -2.176 4.596; O -0.415 5.071 4.053; H 0.527 5.377 4.003; H -0.507 4.661 4.927; O -1.006 1.179 5.199; H -0.232 1.305 4.612; H -0.629 0.926 6.056; O -0.909 4.807 -0.239; H -0.714 4.282 0.561; H -1.146 4.145 -0.926; O 2.199 5.719 3.543; H 2.410 4.945 2.975; H 2.818 5.661 4.286; O 4.596 1.963 1.747; H 5.135 1.963 2.553; H 4.273 1.026 1.646; O 3.680 -0.565 1.392; H 3.347 -1.058 2.179; H 2.952 -0.652 0.746; O -1.567 2.997 -2.279; H -2.516 2.803 -2.254; H -1.133 2.142 -2.063; O -3.126 -0.378 4.485; H -2.326 0.154 4.736; H -3.882 0.089 4.873; O 1.056 -3.446 1.503; H 0.116 -3.386 1.766; H 1.160 -2.731 0.843; O -5.071 -3.913 2.299; H -4.560 -3.666 3.102; H -5.939 -3.496 2.414; O 2.583 -2.127 3.415; H 1.977 -1.595 3.951; H 1.996 -2.637 2.804"}], "run_times": ["a search by a learned potential (OrbMol-v2, with a cheap continuum), with single points by B3LYP-D4 in C-PCM water in PySCF (22 atoms): 216 s on 16 vCPUs (AMD EPYC).", "relaxation of the likeliest forms by B3LYP-D4 in C-PCM water, in PySCF, 3 runs (19 atoms): 222 to 638 s each on 8 vCPUs (AMD EPYC, Intel Xeon).", "a search by a learned potential (OrbMol-v2, with a cheap continuum), with single points and forces by B3LYP-D4 in C-PCM water in PySCF, 3 runs (22 to 28 atoms): 334 to 1,093 s each on 16 vCPUs (AMD EPYC).", "a search by a learned potential (OrbMol-v2, with a cheap continuum), with single points by B3LYP-D4 in C-PCM water in PySCF, 2 runs (3 to 9 atoms): 18 to 60 s each on 8 vCPUs (AMD EPYC).", "relaxation of the likeliest forms by B3LYP-D4 in C-PCM water, in PySCF, 2 runs (3 to 9 atoms): 17 to 154 s each on 4 vCPUs (AMD EPYC).", "vibrations by B3LYP-D4 in C-PCM water, in PySCF, 2 runs (3 to 9 atoms): 5 to 172 s each on 4 vCPUs (AMD EPYC).", "def2-TZVPD single points in PySCF, in four functionals in SMD water, and in ωB97M-V also in C-PCM and a vacuum, 12 runs (3 to 19 atoms): 11 to 933 s each on 4 vCPUs (AMD EPYC, Intel Xeon).", "vibrations by B3LYP-D4 in C-PCM water, in PySCF, 5 runs (16 to 25 atoms): 254 to 1,553 s each on 16 vCPUs (AMD EPYC).", "a search for forms with more bound waters by a learned potential (OrbMol-v2, with a cheap continuum), with single points by B3LYP-D4 in C-PCM water in PySCF, 2 runs (22 to 28 atoms): 55 to 100 s each on 8 vCPUs (AMD EPYC, Intel Xeon).", "a search of outer waters by a learned potential (OrbMol-v2, with a cheap continuum), 7 runs (45 to 61 atoms): 647 to 1,260 s each on 32 vCPUs (AMD EPYC, Intel Xeon).", "relaxation with outer waters by B3LYP-D4 in C-PCM water, in PySCF, 7 runs (45 to 55 atoms): 342 to 1,605 s each on 16 vCPUs (AMD EPYC, Intel Xeon).", "a search of outer waters by a learned potential (OrbMol-v2, with a cheap continuum), with a closed-shell stand-in for the centre, 4 runs (55 to 61 atoms): 1,059 to 2,197 s each on 32 vCPUs (AMD EPYC, Intel Xeon).", "def2-TZVPD single points in PySCF, in three functionals in SMD water, 4 runs (55 to 61 atoms): 883 to 1,302 s each on 32 vCPUs (AMD EPYC, Intel Xeon).", "vibrations with outer waters by B3LYP-D4 in C-PCM water, in PySCF, 10 runs (45 to 61 atoms): 1,294 to 4,343 s each on 32 vCPUs (AMD EPYC, Intel Xeon).", "def2-TZVPD single points in PySCF, in three functionals in SMD water, 3 runs (45 atoms): 561 to 586 s each on 16 vCPUs (AMD EPYC, Intel Xeon).", "relaxation of the likeliest forms by B3LYP-D4 in C-PCM water, in PySCF (25 atoms): 1,092 s on 16 vCPUs (AMD EPYC).", "def2-TZVPD single points in PySCF, in four functionals in SMD water, and in ωB97M-V also in C-PCM and a vacuum, 4 runs (25 atoms): 872 to 1,067 s each on 8 vCPUs (AMD EPYC, Intel Xeon).", "relaxation with outer waters by B3LYP-D4 in C-PCM water, in PySCF, 4 runs (61 atoms): 1,548 to 3,382 s each on 32 vCPUs (AMD EPYC, Intel Xeon)."]}